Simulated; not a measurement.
{"formula": "Ba8GaSn2", "space_group": "C2/m", "property": "Bader charges", "method": {"name": "r²SCAN, with Bader's analysis of the density", "program": "our DFT code", "known_error": "In our tests on over 100 crystals, our DFT code's and VASP's mean charges of an element differed by 0.01 e in the median, and by about 0.3 e at most, in perchlorates, where our DFT code's match a calculation with all the electrons."}, "notes": ["Sites are numbered by element in the order of the structure's list, and are given only where an element's atoms differ by 0.05 e or more.", "A Bader charge is not an oxidation state: in a salt it's usually smaller, and in an alloy it also counts how the atoms share the space.", "Our own script averages the atoms' charges, and gives any maximum of the density on a bond between two like atoms of a non-metal or metalloid to those atoms.", "The values leave out spin–orbit coupling."], "caution": "Some of these results are doubtful; see the notes after them.", "structure": {"cell": {"a": 21.67, "b": 5.911, "c": 8.092, "beta": 103.97}, "sites": [["Ba", "4i", 0.0925, 0, 0.4372], ["Ba", "4i", 0.1585, 0, 0.9542], ["Ba", "4i", 0.2902, 0, 0.6962], ["Ba", "4i", 0.4699, 0, 0.1993], ["Ga", "2a", 0, 0, 0], ["Sn", "4i", 0.3087, 0, 0.2786]], "relaxed_in": "r²SCAN", "starting_structure": "a calculated one from the Alexandria database"}, "values": {"mean_charges_e": null}, "ground_state": {"method": "r²SCAN", "program": "our DFT code", "energy_above_hull_meV_per_atom": 33, "magnetic_order": "antiferromagnetic"}, "notes_on_the_results": {"notes": ["A run for this analysis departs from the ground state's: a moment differs by 0.31 μB. So one of the two isn't converged, or they are in different states. For that reason its figures, which follow, don't count as the crystal's values.", "Bader charges, in e, as each element's mean: Ba +0.86, Ga −2.37 and Sn −2.23.", "Where an element's atoms differ, their charges by site are: Ba1 +0.72, Ba2 +1.00, Ba3 +0.93 and Ba4 +0.78.", "The atoms' regions have mean volumes, in Å³, of: Ba 39.3, Ga 62.3 and Sn 63.2.", "The remaining notes are on the crystal's structure and ground state.", "DFT often gives a metal weak moments that the real one lacks, so this one's may not be real."]}, "run_times": {"this_property": ["Our DFT code, r²SCAN single point with Bader charges (22 atoms, 100 k-points, spin-polarised): 13 min on 16 vCPUs (AMD EPYC).", "Our DFT code, r²SCAN single point with Bader charges (22 atoms, 100 k-points, spin-polarised): 4.9 min on 32 vCPUs (AMD EPYC).", "Together these used 6.1 vCPU-hours."]}}